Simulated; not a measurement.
{"formula": "Sc2O2S", "space_group": "P-3m1", "property": "lattice thermal conductivity", "of": {"temperature_K": 300}, "method": {"name": "the phonons' Boltzmann equation with three-phonon, four-phonon and isotope scattering, and wave-like tunnelling between branches, on forces from r²SCAN", "program": "The DFT code, phono3py 4.13 and FourPhonon 1.3, with our own scripts for the force constants", "known_error": "In our test of r²SCAN near 300 K on 44 crystals that are bonded in three dimensions, it lay typically 13% above single crystals' measured values and 50% above polycrystals', and one in ten was off by a factor of 2."}, "notes": ["The conductivity is a mean over directions, for the perfect lattice as it is at 0 K, whether or not that survives to this temperature.", "The force constants were fitted to the forces in 114 randomly displaced supercells, with Born charges found by perturbation theory with r²SCAN.", "The strongest bonds set the cubic forces' share, which says little of a loosely held atom.", "The carriers' medians are weighted by the heat that each mode carries, and that of the free path needn't be the product of the other two. These medians follow whichever modes still carry the heat, so more scattering can raise them.", "Branches are counted from the lowest at each wavevector.", "The phonons' mesh has 2,601 wavevectors, and a listed mode's share of the heat is that of all its equivalent wavevectors together. The modes nearest Γ also stand for the longer waves that the mesh misses, so their shares, and those of the lowest frequencies, depend on the mesh.", "Tunnelling between branches is in the conductivity, and is left out of the shares of the heat and of the medians.", "The grains' walls are taken to scatter every phonon. The values by axis within one grain include tunnelling.", "The crystal is taken as perfectly ordered, and any mixing of its elements on one kind of site, as in a solid solution, would usually lower the conductivity, and greatly if their masses differ widely.", "Wavevectors q are in the reciprocal axes of the conventional cell.", "The remaining notes are on the crystal's structure and ground state.", "The gap in r²SCAN is typically 20 to 30% too narrow, by our tests."], "values": {"conductivity_W_per_m_K": 15, "conductivity_by_axis_W_per_m_K": {"a": 16, "b": 16, "c": 11}, "isotopically_pure_conductivity_W_per_m_K": 15, "conductivity_in_100_nm_grains_W_per_m_K": 11, "conductivity_by_axis_within_one_100_nm_grain_W_per_m_K": {"a": 12, "b": 12, "c": 7.6}, "frequency_below_which_heat_is_carried_in_100_nm_grains_cm-1": {"50%": 158, "90%": 298}, "percent_of_heat_by_the_lowest_three_branches_in_100_nm_grains": 69, "lattice_thermal_diffusivity_mm2_per_s": 6.0, "isochoric_heat_capacity_MJ_per_m3_K": 2.46, "heat_carriers": {"median_free_path_nm": 23, "median_speed_km_per_s": 3.9, "median_lifetime_ps": 5.5, "percent_of_heat_capacity_that_carries_half_the_heat": 2.8}, "frequency_below_which_heat_is_carried_cm-1": {"50%": 133, "90%": 269}, "percent_of_heat_by_frequency_cm-1": {"0 to 50": 12, "50 to 100": 24, "100 to 150": 22, "150 to 200": 19, "200 to 250": 11, "250 to 300": 6, "300 to 350": 3, "over 350": 4}, "percent_of_heat_by_branch": {"1": 25, "2": 26, "3": 25, "4": 5, "5": 4, "6": 3, "7 to 15": 12}, "modes_that_carry_the_most_heat": [{"branch": 3, "at": "q = (1/17, 0, 0)", "equivalent_wavevectors": 6, "frequency_cm-1": 52, "speed_km_per_s": 8.2, "lifetime_ps": 31, "percent_of_heat": 3.7}, {"branch": 1, "at": "q = (1/17, 0, 0)", "equivalent_wavevectors": 6, "frequency_cm-1": 28, "speed_km_per_s": 4.5, "lifetime_ps": 79, "percent_of_heat": 2.8}, {"branch": 2, "at": "q = (0, 1/17, 1/9)", "equivalent_wavevectors": 6, "frequency_cm-1": 45, "speed_km_per_s": 5.0, "lifetime_ps": 54, "percent_of_heat": 2.1}, {"branch": 3, "at": "q = (1/17, 0, 1/9)", "equivalent_wavevectors": 6, "frequency_cm-1": 75, "speed_km_per_s": 8.3, "lifetime_ps": 17, "percent_of_heat": 1.8}, {"branch": 3, "at": "q = (0, 0, 1/9)", "equivalent_wavevectors": 2, "frequency_cm-1": 48, "speed_km_per_s": 8.1, "lifetime_ps": 41, "percent_of_heat": 1.6}, {"branch": 1, "at": "q = (0, 1/17, 1/9)", "equivalent_wavevectors": 6, "frequency_cm-1": 40, "speed_km_per_s": 4.7, "lifetime_ps": 48, "percent_of_heat": 1.6}, {"branch": 3, "at": "q = (1/17, 1/17, 1/9)", "equivalent_wavevectors": 12, "frequency_cm-1": 102, "speed_km_per_s": 7.7, "lifetime_ps": 10, "percent_of_heat": 1.5}, {"branch": 2, "at": "q = (1/17, 0, 1/9)", "equivalent_wavevectors": 6, "frequency_cm-1": 40, "speed_km_per_s": 4.6, "lifetime_ps": 45, "percent_of_heat": 1.5}], "heat_capacity_weighted_anharmonic_linewidth_percent_of_frequency": 1.2, "cubic_forces_at_classical_thermal_displacements_percent_of_harmonic": 14, "four_phonon_percent_of_heat_carrying_phonons_scattering": 5, "tunnelling_percent_of_conductivity": 1}, "structure": {"cell": {"a": 3.531, "c": 6.257}, "sites": [["Sc", "2d", "1/3", "2/3", 0.2866], ["O", "2d", "1/3", "2/3", 0.6294], ["S", "1a", 0, 0, 0]], "relaxed_in": "r²SCAN", "starting_structure": "a calculated one from the Alexandria database"}, "ground_state": {"method": "r²SCAN", "program": "dft", "energy_above_hull_meV_per_atom": 7, "magnetic_order": "none"}, "notes_on_the_results": {"notes": ["The conductivity would be 7% higher without four-phonon scattering, and 2% lower in the relaxation-time approximation.", "Our own correction for the longest sound waves, which phono3py's mesh samples poorly, gives 8% of the conductivity.", "By the fitted force constants, the lowest optical mode at Γ is 196 cm⁻¹, moving the atoms mostly perpendicular to c, with 94% of its kinetic energy on Sc; and the lowest mode of the waves that double the cell, at A, is 108 cm⁻¹, moving the atoms mostly perpendicular to c, with 77% of its kinetic energy on Sc and 23% on O. A mode can be low because its atoms are heavy, so these shares needn't show which atom is held most loosely.", "A separate calculation of its harmonic spectrum, by frozen waves, found no imaginary mode at its own wavevectors.", "The remaining notes are on the crystal's structure and ground state.", "The crystal lies 7 meV per atom above another structure of this formula, a measured one (COD 1537470) in space group P6_3/mmc."]}, "run_times": {"this_property": ["Drawing of randomly displaced supercells: 1 s on 4 vCPUs (AMD EPYC).", "r²SCAN single point, 118 runs: from 4 s (20 atoms, 2×2×2 k-mesh) to 26 s (30 atoms, 18 k-points) on 4 vCPUs, summing to 18 min.", "r²SCAN DFPT permittivity and Born charges with their ground state (5 atoms, 196 k-points, further k-points of its own for the field's response): 21 s on 4 vCPUs (Intel Xeon).", "phono3py and FourPhonon, phonon Boltzmann transport with three-phonon scattering and randomly sampled four-phonon processes, after a fit of force constants to given forces (5 atoms, 2,601 three-phonon q-points): 2.8 min on 16 vCPUs (AMD EPYC).", "Together these used 2.0 vCPU-hours."]}}